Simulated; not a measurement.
{"fragment": "CCC", "formula": "C3", "face": "CsCl-type RuSi(110)", "about": "Part of a survey of atoms and small clusters of C, B, Si and P, some with N or O, which a precursor or co-reactant might leave in the thermal atomic layer deposition of RuSi on itself. The slab was cut from the crystal at rev-vdW-DF2's lattice (a = 2.931 Å), and is 6.3 Å thick, with its lowest 50% of atoms held and Ru and Si outermost. In rev-vdW-DF2 it had the lowest surface energy of 8 endings of 5 low-index faces that aren't polar, each in its smallest cell, at chemical potentials midway between those of the film's equilibria with its two neighbouring solids. In rev-vdW-DF2's tests of this slab with Cl, CO and an adatom, a finer k-mesh than the energies' moved an energy of adsorption by up to 0.03 eV (1.5%), a wider cell (where the site was the same) by 0.02 eV (1.1%), and more held layers by 0.04 eV (2.2%), where the percentages are of those energies' mean size. The film is taken to be this form of the crystal, though it may grow in another, or be amorphous.", "method": "Plane-wave PAW DFT. rev-vdW-DF2 made the structures and vibrations, from starts that learned potentials proposed, and r²SCAN+rVV10, optB88-vdW and RPBE are single points on those structures. optB88-vdW is close kin to rev-vdW-DF2, so their agreement shows little, and RPBE has no dispersion, so it binds large fragments too weakly. A star marks what is adsorbed. Each fragment is alone in its cell on a clean face, where a film that grows is crowded and rough. Energies are electronic, with no zero-point energy unless they say so. The slab is Ru32Si32, with its lowest 32 atoms held, in a cell of 0.97 nm² by 20 Å, with a dipole correction. Its k-mesh is 2×2 shifted for structures and 3×3 for energies, which are extrapolated from a Gaussian smearing of 0.2 eV. Each energy had a search for lower electronic states. rev-vdW-DF2's also tested for a magnet, and the other methods have spin only where it found one. Free molecules and solids were relaxed in rev-vdW-DF2 too, in cells and meshes of their own, and each method has one cutoff for them and the slab. Atoms count as bonded within 1.22 times the sum of their covalent radii plus 0.1 Å, and hollows of different stacking aren't told apart. Wavenumbers are with the slab held still, so by the reduced mass the stretch of a bond to one of its atoms is too low, by up to about half where that atom is much the lighter.", "search": "The learned potential PET-MAD relaxed 112 starts, which were made by docking it at random sites. It then tried 64 changes to the lowest. Another learned potential relaxed 144 more starts. DFT relaxed 2 of the proposed structures.", "known_errors": ["Against 9 binding energies of H, O and small molecules on Ru, Rh and Ir, derived from measurements, the mean absolute error was 0.33 eV (29% of the mean size) in rev-vdW-DF2, 0.49 (43%) in r²SCAN+rVV10, 0.33 (29%) in optB88-vdW and 0.29 (25%) in RPBE. In rev-vdW-DF2, all of them were too strong. RPBE's error is mostly that of NH₃ and two alkanes, which it binds too weakly or not at all. In rev-vdW-DF2, 7 differences between them of over 0.2 eV (0.61 on average) were 25% off, and 100% had the right sign. So rev-vdW-DF2 missed our pass mark (0.2 eV and 25%, with differences under 50% off and 85% right in sign). Trends between faces are barely tested. No measured case had a halogen, a precursor or a large ligand, or was on Mo or a compound.", "No measured case had B, Si, P, a bare cluster or a C–C scission, and the error in an energy of formation grows with each atom.", "A random 75 early fragments were searched again, about three times as hard and from another seed. In rev-vdW-DF2 that found a state over 0.1 eV lower (3% of a mean formation energy) in 6 of them, by at most 0.8 eV. The larger ones among them had had about 50 to 65 starts on PET-MAD, where later ones have 112."], "formation_energy_eV": {"reaction": "3 CH4(g) → CCC* + 6 H2(g)", "rev-vdW-DF2": 6.23, "r²SCAN+rVV10": 6.76, "optB88-vdW": 6.3, "RPBE": 7.3, "range": "1.07 eV, 16% of their mean size (0.53 eV without RPBE)", "signs": "agree"}, "formation_energy_per_atom_eV": {"rev-vdW-DF2": 2.08, "r²SCAN+rVV10": 2.25, "optB88-vdW": 2.1, "RPBE": 2.43}, "in_rev-vdW-DF2": {"bonded": "C to 2 Ru and 1 Si (×2); C to 1 Ru", "bonds_to_the_slab_Å": {"C1–Si(s)": [1.92], "C1–Ru(s)": [2.17, 2.21], "C2–Ru(s)": [2.14], "C3–Si(s)": [1.92], "C3–Ru(s)": [2.17, 2.21]}, "own_bonds_Å": {"C1–C2": 1.35, "C2–C3": 1.35}, "bader_charge_e": -1.88, "bader_charges_e": {"C1": -0.81, "C2": -0.26, "C3": -0.81}, "work_function_eV": {"clean": 5.14, "with_it": 5.19}, "d_band_centre_of_the_bonded_atoms_when_clean_eV": -1.33, "largest_move_of_a_slab_atom_Å": 0.28, "wavenumbers_cm-1": "269 354 411 431 475 510 552 1106 1463", "poses_and_their_eV_above_it_on_the_structures_mesh": [["C to 2 Ru and 1 Si (×2); C to 1 Ru", 0.0], ["C to 2 Ru and 1 Si (×2); C to 2 Ru", 0.38]], "structure_Å": "C1 0.00 0.00 1.19; C2 -0.72 -1.06 1.62; C3 -1.48 -2.10 1.19; Si(s) -1.09 1.04 0.01; Ru(s) 0.17 -1.69 -0.22; Ru(s) 1.63 0.73 -0.05; Si(s) -2.83 -1.41 0.01; Ru(s) -1.62 -3.87 -0.05"}, "run_times": ["a search for a fragment's poses with the learned potential PET-MAD (67 atoms): 235 s on 16 vCPUs (AMD EPYC).", "relaxations with a learned potential, and not DFT (67 atoms): 12 s on one shared H100.", "rev-vdW-DF2 relaxation of a slab, 3 runs (64 to 67 atoms): 22 to 45 s each on 16 vCPUs (AMD EPYC).", "rev-vdW-DF2 single point on a slab, with a search for lower electronic states, 3 runs (64 to 67 atoms): 17 to 189 s each on 16 vCPUs (AMD EPYC).", "r²SCAN+rVV10 single point on a slab, with a search for lower electronic states, 2 runs (64 to 67 atoms): 73 to 117 s each on 16 vCPUs (AMD EPYC, Intel Xeon).", "optB88-vdW single point on a slab, with a search for lower electronic states, 2 runs (64 to 67 atoms): 27 to 28 s each on 16 vCPUs (AMD EPYC).", "RPBE single point on a slab, with a search for lower electronic states, 2 runs (64 to 67 atoms): 18 to 24 s each on 16 vCPUs (AMD EPYC).", "rev-vdW-DF2 force constants of an adsorbate by finite differences in the DFT code (67 atoms): 172 s on 16 vCPUs (AMD EPYC)."]}